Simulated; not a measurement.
{"formula": "Ca2B2O5", "space_group": "P2_12_12_1", "property": "refractive index and optical absorption", "method": {"name": "r²SCAN by independent particles, moved to HSE06's gap, without excitons, local fields, phonons or spin–orbit coupling", "program": "dft", "known_error": "In our tests on 54 crystals with direct gaps over 1.2 eV, it missed the refractive index measured below the gap by 3% on average, while Abbe numbers were about a quarter too high, and absorption near the edge was often only half the measured."}, "notes": ["The onsets share the error of HSE06's gap. In our tests on 19 crystals other than halides to which it gave over 6 eV, HSE06 missed the measured gap, mostly an edge of absorption, by 0.65 eV on average, and was usually too narrow.", "The remaining notes are on the crystal's structure and ground state.", "The gap in r²SCAN is typically 20 to 30% too narrow, by our tests."], "structure": {"cell": {"a": 3.545, "b": 6.342, "c": 19.219}, "sites": [["Ca", "4a", 0.2044, 0.1985, 0.2893], ["Ca", "4a", 0.2024, 0.0583, 0.5619], ["B", "4a", 0.1438, 0.4987, 0.5825], ["B", "4a", 0.1845, 0.2844, 0.8437], ["O", "4a", 0.0017, 0.2021, 0.9039], ["O", "4a", 0.188, 0.5151, 0.3523], ["O", "4a", 0.2004, 0.4422, 0.5153], ["O", "4a", 0.2072, 0.3599, 0.635], ["O", "4a", 0.2092, 0.1748, 0.7831]], "relaxed_in": "r²SCAN", "starting_structure": "a measured one from the Crystallography Open Database"}, "values": {"refractive_index_at_long_wavelengths": 1.64, "electronic_permittivity": 2.7, "refractive_index_at_589_nm": 1.66, "refractive_index_at_589_nm_by_polarisation": {"along a": 1.63, "along b": 1.67, "along c": 1.68}, "birefringence_at_long_wavelengths": 0.051, "birefringence_at_589_nm": 0.053, "abbe_number": 66, "onset_of_direct_absorption_at_1_per_μm_eV": 7.23, "onset_above_band_gap_eV": 0.68, "onset_of_direct_absorption_at_10_per_μm_eV": 7.99, "direct_absorption_at_589_nm_per_μm": 0, "efficiency_of_an_ideal_solar_cell_0.5_μm_thick_by_direct_absorption_percent": 0.0}, "ground_state": {"method": "r²SCAN", "program": "dft", "energy_above_hull_meV_per_atom": 0, "magnetic_order": "none"}, "notes_on_the_results": {"notes": ["Every transition is moved up by 1.15 eV, which makes the least direct gap 6.66 eV, as in HSE06. The band gap in HSE06 is 6.55 eV, and without phonons nothing is absorbed between the two.", "The transition across r²SCAN's least direct gap, at Γ, is weak: its Kane energy 2|p|²/m is 0.20 eV, as a mean over polarisations (0.03 along a, 0.00 along b and 0.57 along c). That is summed over the 2 transitions within about 0.03 eV of the lowest. The first transition at that point whose mean Kane energy is 1 eV or more lies 0.61 eV higher.", "Direct absorption that is under 1 per μm, but can still matter in a thick piece, begins at the least direct gap of 6.66 eV.", "Some polarisation reaches 1 per μm at 7.16 eV, and at 7.46 eV all of them do, a spread of 0.30 eV. By axis, it is first reached at 7.46 eV along a, 7.16 eV along b and 7.16 eV along c.", "Up to 14 eV, the mean ε₂, smoothed, has peaks of 3.4 at 9.6 eV and 3.7 at 10.9 eV."]}, "run_times": {"this_property": ["HSE06 single point with band energies (36 atoms, 18 k-points, bands at 1 k-point): 1.7 min on 16 vCPUs (AMD EPYC).", "r²SCAN single point with independent-particle optics, 2 runs (36 atoms, 36 k-points): 1.9 min (1 k-point for the optics, 109 empty bands) and 24 min (144 empty bands) on 4 vCPUs (Intel Xeon).", "Together these used 2.2 vCPU-hours."]}}